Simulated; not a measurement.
{"formula": "GdCuGa3", "space_group": "I4mm", "property": "electric field gradients and quadrupole couplings", "method": {"name": "r²SCAN", "program": "dft", "known_error": "In our tests on 74 crystals, none a known magnet or with a U, 83 quadrupole couplings lay typically 10% from the measured ones, but small ones can be far off, and in four salts with nearly degenerate d orbitals Fe's Mössbauer splittings were mostly 1.6 to 3 times too large."}, "notes": ["The gradients are for atoms at rest. Vzz is the tensor's principal value of largest size. A coupling is the size of eQVzz/h, for the isotope's tabulated quadrupole moment Q (Stone, IAEA, INDC(NDS)-0833, 2021). A site's number counts its element's sites in the structure's order.", "Spin–orbit coupling is left out, which can move the gradients at and beside Gd. In our tests it moved some heavy elements' by next to nothing, and Bi's in Bi₂Se₃ by over half.", "The gradient at Gd is less sure than the known error says: in our tests on three metals, Gd's was 0.4 to 1.6 times the measured one.", "The gradients are those of the magnetic state, whose order, uneven filling of the orbitals or slight distortion can give a site a gradient or an asymmetry that the structure's symmetry forbids. Where it makes a site's atoms differ, the largest is given. An NQR line leaves out the hyperfine field of that order, which would split it.", "The remaining notes are on the crystal's structure and ground state.", "r²SCAN can choose the wrong magnetic order in a metal."], "caution": "Some of these results are doubtful; see the notes after them.", "structure": {"cell": {"a": 4.109, "c": 10.532}, "sites": [["Gd", "2a", 0, 0, 0], ["Cu", "2a", 0, 0, 0.3712], ["Ga", "2a", 0, 0, 0.5936], ["Ga", "4b", 0, 0.5, 0.2491]], "relaxed_in": "r²SCAN", "starting_structure": "a calculated one from the Open Quantum Materials Database"}, "values": {"sites": {"Gd": {"Vzz_1e21_V_per_m2": 8.36, "asymmetry": 0.0, "isotope": "155Gd", "quadrupole_coupling_size_MHz": 257, "highest_NQR_line_MHz": 128}, "Cu": {"Vzz_1e21_V_per_m2": -0.96, "asymmetry": 0.0, "Vzz_axis": "along c (towards a neighbouring Ga)", "isotope": "63Cu", "quadrupole_coupling_size_MHz": 5.13, "highest_NQR_line_MHz": 2.56}, "Ga1": {"Vzz_1e21_V_per_m2": -2.55, "asymmetry": 0.0, "isotope": "69Ga", "quadrupole_coupling_size_MHz": 10.5, "highest_NQR_line_MHz": 5.27}, "Ga2": {"Vzz_1e21_V_per_m2": 5.93, "asymmetry": 0.79, "isotope": "69Ga", "quadrupole_coupling_size_MHz": 24.5, "highest_NQR_line_MHz": 13.5}}}, "ground_state": {"method": "r²SCAN", "program": "dft", "energy_above_hull_meV_per_atom": 0, "magnetic_order": "antiferromagnetic", "kind_of_order_is_decided_in_this_method": false}, "notes_on_the_results": {"notes": ["By Löwdin's projections, Cu's d orbitals hold 9.68 electrons, and dxy + dx²−y² − (dxz + dyz)/2 − dz² is 0.00, with z along the axis of Vzz. These counts move charge from anions to cations, so they compare only between sites with like neighbours, and to about 0.03 electron. A positive imbalance makes Vzz more positive, but uneven p orbitals, which aren't counted, often outweigh it.", "At Gd, Ga1 and Ga2, a coarser mesh of k-points may change the gradient by up to a quarter, or by 0.04 × 10²¹ V/m² where it is small.", "The remaining notes are on the crystal's structure and ground state.", "Learned potentials relaxed some other structures of this formula and put them higher, and DFT didn't calculate them, so one may still be lower.", "The magnetic order is undecided, since the lowest states are too close to rank with confidence."]}, "run_times": {"this_property": ["r²SCAN single point with electric field gradients, 2 runs (10 atoms, spin-polarised): 45 s (1,014 k-points) and 89 s (2,250 k-points) on 16 vCPUs (AMD EPYC).", "r²SCAN single point (10 atoms, 486 k-points, spin-polarised): 1.7 min on 4 vCPUs (AMD EPYC).", "Together these used 43 vCPU-minutes."]}}